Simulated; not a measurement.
{"formula": "Rh2InAl", "space_group": "P4/mmm", "property": "electric field gradients and quadrupole couplings", "method": {"name": "r²SCAN", "program": "dft", "known_error": "In our tests on 74 crystals, 83 quadrupole couplings of various elements lay typically 10% from the measured ones, and within 25% four times in five, though small ones can be far off."}, "notes": ["The gradients are for atoms at rest. Vzz is the tensor's principal value of largest size. A coupling is the size of eQVzz/h, for the isotope's tabulated quadrupole moment Q (Stone, IAEA, INDC(NDS)-0833, 2021).", "Spin–orbit coupling is left out, which can move the gradients at and beside In. In our tests it moved some heavy elements' by next to nothing, and Bi's in Bi₂Se₃ by over half."], "caution": "Some of these results are doubtful; see the notes after them.", "structure": {"cell": {"a": 3.001, "c": 6.595}, "sites": [["Rh", "2g", 0, 0, 0.2765], ["In", "1c", 0.5, 0.5, 0], ["Al", "1d", 0.5, 0.5, 0.5]], "relaxed_in": "r²SCAN", "starting_structure": "a calculated one from the Alexandria database"}, "values": {"sites": {"Rh": {"Vzz_1e21_V_per_m2": 2.16, "asymmetry": 0.0}, "In": {"Vzz_1e21_V_per_m2": -3.77, "asymmetry": 0.0, "isotope": "115In", "quadrupole_coupling_size_MHz": 70.4, "highest_NQR_line_MHz": 11.7}, "Al": {"Vzz_1e21_V_per_m2": -0.15, "asymmetry": 0.0, "Vzz_axis": "along c", "isotope": "27Al", "quadrupole_coupling_size_MHz": 0.528, "highest_NQR_line_MHz": 0.158}}}, "ground_state": {"method": "r²SCAN", "program": "dft", "energy_above_hull_meV_per_atom": 25, "magnetic_order": "none"}, "notes_on_the_results": {"notes": ["By Löwdin's projections, Al's p orbital along the axis of Vzz holds 0.73 electrons, and the two across it 0.70 each on average. These counts move charge from anions to cations, so they compare only between sites with like neighbours, and to about 0.03 electron. In our tests an imbalance of under 0.2 electron followed the gradient poorly.", "At Rh and In, a coarser mesh of k-points may change the gradient by up to a quarter, or by 0.04 × 10²¹ V/m² where it is small."]}, "run_times": {"this_property": ["r²SCAN single point with electric field gradients (4 atoms, 16,224 k-points): 13 s on 16 vCPUs (AMD EPYC).", "r²SCAN single point with electric field gradients (4 atoms, 6,498 k-points): 22 s on 4 vCPUs (AMD EPYC).", "r²SCAN single point (4 atoms, 3,388 k-points): 18 s on 4 vCPUs (AMD EPYC).", "Together these used 6.1 vCPU-minutes."]}}